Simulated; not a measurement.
{"formula": "MnAu6In", "space_group": "C2/m", "property": "plasma frequency and Fermi velocity", "method": {"name": "r²SCAN", "program": "The DFT code and BoltzTraP2 26.3.1", "known_error": "In our tests on 28 metals, its plasma frequencies missed the measured ones by 13% in the median and were mostly too high, most of all in the magnets Fe and FeSn, at 1.7 and 2.6 times the measured."}, "notes": ["BoltzTraP2 interpolated the bands from 3128 irreducible k-points. The sums over the Fermi surface are at 300 K, without spin–orbit coupling. The plasma frequency is Drude's, unscreened. All electrons are taken to have one mean free path λ, which isn't calculated. Correlations that make electrons heavier are left out.", "These are the figures of the magnetic order that is given, and can change much with that order.", "The remaining notes are on the crystal's structure and ground state.", "r²SCAN can give a metal moments that are too large, or that the real one lacks, and can choose the wrong order."], "caution": "The crystal's structure or ground state is in some doubt; see the notes after the results.", "values": {"plasma_frequency_eV": 6.7, "rms_fermi_velocity_1e5_m_per_s": 9.81, "resistivity_times_mean_free_path_1e-16_ohm_m2": 11.5, "lowest_plasma_frequency_eV": 6.24, "highest_plasma_frequency_eV": 7.08, "resistivity_times_mean_free_path_along_best_axis_1e-16_ohm_m2": 10.3, "resistivity_times_mean_free_path_along_worst_axis_1e-16_ohm_m2": 13.2, "spin_polarisation_of_current_percent": 37}, "structure": {"cell": {"a": 9.264, "b": 4.099, "c": 8.283, "beta": 115.75}, "sites": [["Mn", "2a", 0, 0, 0], ["Au", "4i", 0.2424, 0, 0.3658], ["Au", "4i", 0.2571, 0, 0.8827], ["Au", "4i", 0.4976, 0, 0.2447], ["In", "2c", 0, 0, 0.5]], "relaxed_in": "r²SCAN", "starting_structure": "a calculated one from the Alexandria database"}, "ground_state": {"method": "r²SCAN", "program": "dft", "energy_above_hull_meV_per_atom": 16, "magnetic_order": "ferromagnetic", "kind_of_order_is_decided_in_this_method": false}, "notes_on_the_results": {"notes": ["The plasma frequency is 7.08 eV at 9° from a, 6.76 along b and 6.24 at 9° from the normal to the ab plane, with a root mean square of 6.70.", "The resistivity times λ is 10.3 × 10⁻¹⁶ Ω m² at 11° from a, 11.3 along b and 13.2 at 11° from the normal to the ab plane, with a harmonic mean of 11.5.", "The mean plasma frequency is 5.56 eV for the majority spin and 3.75 eV for the minority spin, which add in squares. In these sums the two spins have 0.14 and 0.17 states per eV and atom, with root-mean-square velocities of 12.1 and 7.42 × 10⁵ m/s. With one relaxation time, the current's spin polarisation is 37%, in favour of the majority spin.", "The remaining notes are on the crystal's structure and ground state.", "The magnetic order is undecided, since the lowest states are too close to rank with confidence."]}, "run_times": {"this_property": ["r²SCAN single point with band energies, 15 runs (8 atoms, 810 k-points, spin-polarised): from 21 s (bands at 376 k-points) to 49 s (bands at 404 k-points) on 16 vCPUs (AMD EPYC), summing to 9.2 min.", "BoltzTraP2, band interpolation and Boltzmann transport, 4 runs (8 atoms, 11 bands): from 21 s (404 irreducible k-points) to 71 s (3,128 irreducible k-points) on 4 vCPUs (AMD EPYC), summing to 2.3 min.", "Together these used 2.6 vCPU-hours."]}}